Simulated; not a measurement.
{"material": "K₀.₅Ag₀.₅NbO₃/BaZr₀.₂₅Ge₀.₇₅O₃ on BaZr₀.₂₅Ge₀.₇₅O₃(001)", "family": "junctions of perovskite oxides", "design": {"substrate": "BaZr0.25Ge0.75O3", "face": "001", "first": "K0.5Ag0.5NbO3", "second": "BaZr0.25Ge0.75O3"}, "junction": "K₀.₅Ag₀.₅NbO₃/BaZr₀.₂₅Ge₀.₇₅O₃ on BaZr₀.₂₅Ge₀.₇₅O₃(001)", "structure": "perovskite", "substrate": "BaZr₀.₂₅Ge₀.₇₅O₃", "face": "(001)", "method": {"program": "dft", "version": "0.2.0 for most permittivities and relaxations of superlattices", "settings": "PAW at 520 eV. Each layer is relaxed in r²SCAN as a strained bulk crystal. Its band edges are those of a dielectric-dependent hybrid, which is PBE0 with its share of exact exchange set once to the inverse of the layer's electronic permittivity in r²SCAN. r²SCAN adds the shifts from a finer k-mesh and from spin–orbit coupling. The potentials at the atoms of an r²SCAN superlattice line up the two layers, whose middles are held while the interfaces relax, and the barriers are the mean of its two interfaces'."}, "check_against_measurements": {"summary": "The barrier for holes was compared with five measured junctions (Schafranek et al., 2011; Treske et al., 2015; Baniecki et al., 2017; Kim et al., 2019; Hoffmann et al., 2026), which are too few for a verdict. Two of the five are photoemission values that their authors think 0.3 and 0.4 eV too small, and two more junctions were left out since laboratories disagree. Its mean error was 0.58 eV in a value, more than the measured values' mean size of 0.34 eV, and 0.43 eV in a change between two junctions, which beats predicting no change (0.73 eV) only through one of the five. Two barriers calculated as 1.1 eV were measured as 0.16 and 0.30 eV, and one calculated as −0.54 eV as 0.15 eV. HSE06, which hadn't been chosen beforehand, did better on the same five, with 0.37 eV in a value and 0.16 eV in a change. The barrier for electrons did worse than predicting no change, with a mean error of 1.2 eV on six junctions, whose values were derived from valence offsets and gaps, or from tunnelling fits that their authors call underestimates (Kim et al., 2017 and 2019; Cho et al., 2021). Alloys and the gaps are unchecked.", "properties": {"barrier for holes": {"bar": "missed, with too few cases, an error in a change of 0.43 eV, against a bar of 0.35 and 0.73 for predicting no change, and an error in a value of 0.58 eV, against a bar of 0.17", "least_change_taken_as_resolved": "0.75 eV"}}, "failed": {"barrier for electrons": "an error in a change of 0.83 eV, against a bar of 0.13 and 0.27 for predicting no change"}}, "warnings": "An alloy is one small ordered cell, the interfaces are undoped, and the atoms don't vibrate. Whether a layer could be grown, or would relax its strain, separate or take another structure, is untested. Each bulk layer keeps a centre of inversion, so a ferroelectric is calculated unpolarised. The superlattice's free planes can polarise. In five junctions with a titanate, barring their moves in the plane changed the r²SCAN line-up by up to 0.05 eV. Relaxed in the DFT code's r²SCAN, eleven alloys' lattice constants lay from 0.1% below to 0.8% above the interpolated ones, so an alloy's strains can be out by that much. Two B cations in equal amounts are in rock-salt order, whose gap may be far from a random alloy's. The layers share an AO plane at one interface and a BO₂ plane at the other, and the barriers are the mean of the two. Those planes leave no charge even where the cations' valences differ, so any electron gas is left out.", "definitions": "The barrier for electrons is the second layer's conduction edge less the first's, and that for holes is the first's valence edge less the second's. Of the four methods, the last is the result, and the only one that the check against measurements speaks of. The substrate only sets the lattice in the plane. Strain is positive under tension, against a lattice that in an alloy is interpolated linearly between calculated ones.", "barriers_from_the_first_layer_into_the_second_eV": {"r²SCAN": {"electrons": 0.874, "holes": -0.38}, "HSE06": {"electrons": 0.894, "holes": -0.25}, "dielectric-dependent hybrid": {"electrons": 0.985, "holes": 0.042}, "that hybrid with spin–orbit coupling": {"electrons": 1.002, "holes": 0.053}}, "calculated_alignment": "between straddling and staggered, as one barrier is under 0.1 eV", "layers": [{"material": "K₀.₅Ag₀.₅NbO₃", "is_an_ordered_model_of_an_alloy": true, "strains_along_the_cell_vectors_in_the_plane_percent": [0.7, 0.7], "principal_strains_in_the_plane_percent": [0.7, 0.7], "strain_along_the_growth_percent": 0.29, "mean_bonds_A": {"Nb–O": 1.992}, "mean_B_O_B_angles_degrees": {"in the plane": 179.9, "across the plane": 179.9}, "electronic_permittivity_r2scan": 6.22, "share_of_exact_exchange": 0.161, "orbitals_of_the_edges_r2scan": {"valence": {"O 2p": 0.839, "Ag 4d": 0.159}, "conduction": {"Nb 4d": 1.0}}, "gap_eV": {"r²SCAN": 1.852, "HSE06": 2.738, "dielectric-dependent hybrid": 2.741, "that hybrid with spin–orbit coupling": 2.712}, "structure_before_relaxing_A": {"symbols": ["O", "O", "O", "O", "O", "O", "O", "O", "O", "O", "O", "O", "Nb", "Nb", "Nb", "Nb", "K", "Ag", "K", "Ag"], "cell": [[5.642, 0.0, 0.0], [0.0, 5.642, 0.0], [0.0, 0.0, 7.89109]], "positions": [[1.26945, 1.55155, -0.197273], [4.09045, 1.26945, 0.197273], [1.55155, 4.37255, -0.197273], [4.37255, 4.09045, 0.197273], [0.282106, 0.0, 1.972772], [2.538894, 2.821, 1.972772], [1.26945, 1.55155, 4.142818], [4.09045, 1.26945, 3.748272], [1.55155, 4.37255, 4.142818], [4.37255, 4.09045, 3.748272], [-0.282106, 0.0, 5.918317], [3.103106, 2.821, 5.918317], [0.0, 0.0, 0.0], [2.821, 2.821, 0.0], [0.0, 0.0, 3.945545], [2.821, 2.821, 3.945545], [2.821, 0.0, 1.972772], [0.0, 2.821, 1.972772], [2.821, 0.0, 5.918317], [0.0, 2.821, 5.918317]]}, "structure_after_relaxing_A": {"symbols": ["O", "O", "O", "O", "O", "O", "O", "O", "O", "O", "O", "O", "Nb", "Nb", "Nb", "Nb", "K", "Ag", "K", "Ag"], "cell": [[5.642, 0.0, 0.0], [0.0, 5.642, 0.0], [0.0, 0.0, 7.946588]], "positions": [[1.41067, 1.410327, 7.944731], [4.232616, 1.41161, -0.001508], [1.409384, 4.23039, 7.948096], [4.23133, 4.231673, 0.001857], [0.000166, 0.002837, 1.986647], [2.820651, 2.819008, 1.986647], [1.41067, 1.410327, 3.975151], [4.232616, 1.41161, 3.974802], [1.409384, 4.23039, 3.971786], [4.23133, 4.231673, 3.971437], [5.641834, -0.002837, 5.959941], [2.821349, 2.822992, 5.959941], [0.0, -0.0, 0.0], [2.821, 2.821, 0.0], [0.0, -0.0, 3.973294], [2.821, 2.821, 3.973294], [2.821012, 4.9e-05, 1.986647], [0.0003, 2.820541, 1.986647], [2.820988, -4.9e-05, 5.959941], [-0.0003, 2.821459, 5.959941]]}}, {"material": "BaZr₀.₂₅Ge₀.₇₅O₃", "is_an_ordered_model_of_an_alloy": true, "strains_along_the_cell_vectors_in_the_plane_percent": [0.0, 0.0], "principal_strains_in_the_plane_percent": [-0.0, -0.0], "strain_along_the_growth_percent": -0.04, "mean_bonds_A": {"Zr–O": 2.101, "Ge–O": 1.959}, "mean_B_O_B_angles_degrees": {"in the plane": 180.0, "across the plane": 180.0}, "electronic_permittivity_r2scan": 4.65, "share_of_exact_exchange": 0.215, "orbitals_of_the_edges_r2scan": {"valence": {"O 2p": 1.0}, "conduction": {"O 2s": 0.167, "O 2p": 0.264, "Zr 5s": 0.032, "Zr 4d": 0.008, "Ge 4s": 0.502, "Ba 5s": 0.005, "Ba 6s": 0.018}}, "gap_eV": {"r²SCAN": 2.346, "HSE06": 3.382, "dielectric-dependent hybrid": 3.768, "that hybrid with spin–orbit coupling": 3.768}, "structure_before_relaxing_A": {"symbols": ["O", "O", "O", "O", "O", "O", "O", "O", "O", "O", "O", "O", "Zr", "Ge", "Ge", "Ge", "Ba", "Ba", "Ba", "Ba"], "cell": [[5.642, 0.0, 0.0], [0.0, 5.642, 0.0], [0.0, 0.0, 7.98]], "positions": [[1.26945, 1.55155, -0.199475], [4.09045, 1.26945, 0.199475], [1.55155, 4.37255, -0.199475], [4.37255, 4.09045, 0.199475], [0.282136, 0.0, 1.995], [2.538864, 2.821, 1.995], [1.26945, 1.55155, 4.189475], [4.09045, 1.26945, 3.790525], [1.55155, 4.37255, 4.189475], [4.37255, 4.09045, 3.790525], [-0.282136, 0.0, 5.985], [3.103136, 2.821, 5.985], [0.0, 0.0, 0.0], [2.821, 2.821, 0.0], [0.0, 0.0, 3.99], [2.821, 2.821, 3.99], [2.821, 0.0, 1.995], [0.0, 2.821, 1.995], [2.821, 0.0, 5.985], [0.0, 2.821, 5.985]]}, "structure_after_relaxing_A": {"symbols": ["O", "O", "O", "O", "O", "O", "O", "O", "O", "O", "O", "O", "Zr", "Ge", "Ge", "Ge", "Ba", "Ba", "Ba", "Ba"], "cell": [[5.642, 0.0, 0.0], [0.0, 5.642, 0.0], [1.2e-05, -2.7e-05, 7.97692]], "positions": [[1.485418, 1.485385, 7.976927], [4.156584, 1.485399, 5e-06], [1.485428, 4.156574, 7.976915], [4.156593, 4.156589, -7e-06], [-3e-06, -1.4e-05, 2.101193], [2.821013, 2.82098, 2.086146], [1.403531, 1.403523, 3.988459], [4.238537, 1.403463, 3.988452], [1.403474, 4.23851, 3.988467], [4.23848, 4.23845, 3.988461], [5.642015, -1.3e-05, 5.875726], [2.820999, 2.820993, 5.890774], [0.0, 0.0, -0.0], [2.821, 2.821, -0.0], [6e-06, -1.3e-05, 3.98846], [2.821006, 2.820987, 3.98846], [2.820998, -3.4e-05, 2.069568], [7e-06, 2.82098, 2.069542], [2.821014, 7e-06, 5.907352], [5e-06, 2.820993, 5.907378]]}}], "superlattice": {"thicknesses_A": {"BaZr₀.₂₅Ge₀.₇₅O₃": 21.9, "K₀.₅Ag₀.₅NbO₃": 25.8}, "atoms_held": [1, 3, 6, 8, 11, 14, 17, 20, 23, 26, 29, 31, 34, 36, 39, 42, 45, 48, 51, 53, 56, 59, 63, 66, 70, 73, 76, 79, 82, 85, 89, 92, 95, 98, 102, 105, 108, 111, 115, 118], "structure_before_relaxing_A": {"symbols": ["O", "O", "O", "O", "O", "O", "O", "O", "O", "O", "O", "O", "O", "O", "O", "O", "O", "O", "O", "O", "O", "O", "O", "O", "O", "O", "O", "O", "O", "O", "O", "O", "O", "Zr", "Zr", "Zr", "Ge", "Ge", "Ge", "Ge", "Ge", "Ge", "Ge", "Ge", "Ba", "Ba", "Ba", "Ba", "Ba", "Ba", "Ba", "Ba", "Ba", "Ba", "Ba", "O", "O", "O", "O", "O", "O", "O", "O", "O", "O", "O", "O", "O", "O", "O", "O", "O", "O", "O", "O", "O", "O", "O", "O", "O", "O", "O", "O", "O", "O", "O", "O", "O", "O", "O", "O", "O", "O", "O", "Nb", "Nb", "Nb", "Nb", "Nb", "Nb", "Nb", "Nb", "Nb", "Nb", "Nb", "Nb", "Nb", "K", "K", "K", "Ag", "Ag", "Ag", "K", "K", "K", "K", "Ag", "Ag", "Ag"], "cell": [[5.642, 0.0, 0.0], [0.0, 5.642, 0.0], [3.3e-05, -7.4e-05, 47.762941]], "positions": [[1.485406, 1.485412, 7e-06], [1.485418, 1.485385, 7.976927], [1.48543, 1.485358, 15.953847], [4.156596, 1.485372, 7.976925], [4.156608, 1.485345, 15.953845], [1.485449, 4.156527, 47.762936], [1.485428, 4.156574, 7.976915], [1.48544, 4.156547, 15.953835], [4.156605, 4.156562, 7.976913], [4.156617, 4.156535, 15.953833], [5.641997, 5.641986, 2.101193], [9e-06, 5.641959, 10.078113], [2.1e-05, 5.641932, 18.055033], [2.821013, 2.82098, 2.086146], [2.821025, 2.820953, 10.063066], [2.821037, 2.820926, 18.039986], [1.403531, 1.403523, 3.988459], [1.403543, 1.403496, 11.965379], [1.403555, 1.403469, 19.942299], [4.238537, 1.403463, 3.988452], [4.238549, 1.403436, 11.965372], [4.238561, 1.403409, 19.942292], [1.403474, 4.23851, 3.988467], [1.403486, 4.238483, 11.965387], [1.403498, 4.238456, 19.942307], [4.23848, 4.23845, 3.988461], [4.238492, 4.238423, 11.965381], [4.238504, 4.238396, 19.942301], [1.5e-05, 5.641987, 5.875726], [2.7e-05, 5.64196, 13.852646], [2.820999, 2.820993, 5.890774], [2.821011, 2.820966, 13.867694], [2.821023, 2.820939, 21.844614], [0.0, -0.0, 0.0], [1.2e-05, 5.641973, 7.97692], [2.4e-05, 5.641946, 15.95384], [2.821012, 2.820973, 7.97692], [2.821024, 2.820946, 15.95384], [6e-06, 5.641987, 3.98846], [1.8e-05, 5.64196, 11.96538], [3e-05, 5.641933, 19.9423], [2.821006, 2.820987, 3.98846], [2.821018, 2.82096, 11.96538], [2.82103, 2.820933, 19.9423], [2.820998, 5.641966, 2.069568], [2.82101, 5.641939, 10.046488], [2.821022, 5.641912, 18.023408], [7e-06, 2.82098, 2.069542], [1.9e-05, 2.820953, 10.046462], [3.1e-05, 2.820926, 18.023382], [2.821014, 7e-06, 5.907352], [2.821026, -2e-05, 13.884272], [5e-06, 2.820993, 5.907378], [1.7e-05, 2.820966, 13.884298], [2.9e-05, 2.820939, 21.861218], [1.410703, 1.410253, 23.92132], [1.410703, 1.410253, 31.867908], [1.410703, 1.410253, 39.814496], [4.232649, 1.411536, 23.921669], [4.232649, 1.411536, 31.868257], [4.232649, 1.411536, 39.814845], [4.232649, 1.411536, 47.761433], [1.409417, 4.230316, 23.924685], [1.409417, 4.230316, 31.871273], [1.409417, 4.230316, 39.817861], [4.231363, 4.231599, 23.925034], [4.231363, 4.231599, 31.871622], [4.231363, 4.231599, 39.81821], [4.23133, 4.231673, 0.001857], [0.000199, 0.002763, 25.909824], [0.000199, 0.002763, 33.856412], [0.000199, 0.002763, 41.803], [2.820684, 2.818934, 25.909824], [2.820684, 2.818934, 33.856412], [2.820684, 2.818934, 41.803], [1.410703, 1.410253, 27.898328], [1.410703, 1.410253, 35.844916], [1.410703, 1.410253, 43.791504], [4.232649, 1.411536, 27.897979], [4.232649, 1.411536, 35.844567], [4.232649, 1.411536, 43.791155], [1.409417, 4.230316, 27.894963], [1.409417, 4.230316, 35.841551], [1.409417, 4.230316, 43.788139], [4.231363, 4.231599, 27.894614], [4.231363, 4.231599, 35.841202], [4.231363, 4.231599, 43.78779], [5.641867, 5.639089, 21.93653], [5.641867, 5.639089, 29.883118], [5.641867, 5.639089, 37.829706], [5.641867, 5.639089, 45.776294], [2.821382, 2.822918, 29.883118], [2.821382, 2.822918, 37.829706], [2.821382, 2.822918, 45.776294], [3.3e-05, 5.641926, 23.923177], [3.3e-05, 5.641926, 31.869765], [3.3e-05, 5.641926, 39.816353], [2.821033, 2.820926, 23.923177], [2.821033, 2.820926, 31.869765], [2.821033, 2.820926, 39.816353], [2.821, 2.821, 0.0], [3.3e-05, 5.641926, 27.896471], [3.3e-05, 5.641926, 35.843059], [3.3e-05, 5.641926, 43.789647], [2.821033, 2.820926, 27.896471], [2.821033, 2.820926, 35.843059], [2.821033, 2.820926, 43.789647], [2.821045, -2.5e-05, 25.909824], [2.821045, -2.5e-05, 33.856412], [2.821045, -2.5e-05, 41.803], [0.000333, 2.820467, 25.909824], [0.000333, 2.820467, 33.856412], [0.000333, 2.820467, 41.803], [2.821021, 5.641877, 21.93653], [2.821021, 5.641877, 29.883118], [2.821021, 5.641877, 37.829706], [2.821021, 5.641877, 45.776294], [5.641733, 2.821385, 29.883118], [5.641733, 2.821385, 37.829706], [5.641733, 2.821385, 45.776294]]}, "structure_after_relaxing_A": {"symbols": ["O", "O", "O", "O", "O", "O", "O", "O", "O", "O", "O", "O", "O", "O", "O", "O", "O", "O", "O", "O", "O", "O", "O", "O", "O", "O", "O", "O", "O", "O", "O", "O", "O", "Zr", "Zr", "Zr", "Ge", "Ge", "Ge", "Ge", "Ge", "Ge", "Ge", "Ge", "Ba", "Ba", "Ba", "Ba", "Ba", "Ba", "Ba", "Ba", "Ba", "Ba", "Ba", "O", "O", "O", "O", "O", "O", "O", "O", "O", "O", "O", "O", "O", "O", "O", "O", "O", "O", "O", "O", "O", "O", "O", "O", "O", "O", "O", "O", "O", "O", "O", "O", "O", "O", "O", "O", "O", "O", "O", "Nb", "Nb", "Nb", "Nb", "Nb", "Nb", "Nb", "Nb", "Nb", "Nb", "Nb", "Nb", "Nb", "K", "K", "K", "Ag", "Ag", "Ag", "K", "K", "K", "K", "Ag", "Ag", "Ag"], "cell": [[5.642, 0.0, 0.0], [0.0, 5.642, 0.0], [3.3e-05, -7.4e-05, 47.762941]], "positions": [[1.449543, 1.448097, 0.077661], [1.485418, 1.485385, 7.976927], [1.483504, 1.490146, 15.981412], [4.156596, 1.485372, 7.976925], [4.15531, 1.491112, 15.978417], [1.44948, 4.194288, 47.843469], [1.485428, 4.156574, 7.976915], [1.485777, 4.163553, 15.945285], [4.156605, 4.156562, 7.976913], [4.159242, 4.165905, 15.941952], [5.643851, 5.642631, 2.152893], [9e-06, 5.641959, 10.078113], [0.009567, 5.574256, 18.072446], [2.816682, 2.820421, 2.140193], [2.821025, 2.820953, 10.063066], [2.839172, 2.901879, 18.019846], [1.408281, 1.409262, 4.02591], [1.403543, 1.403496, 11.965379], [1.580168, 1.584977, 19.967758], [4.232692, 1.408012, 4.023854], [4.238549, 1.403436, 11.965372], [4.420585, 1.273128, 19.975445], [1.407231, 4.233406, 4.025573], [1.403486, 4.238483, 11.965387], [1.344548, 4.320095, 19.974656], [4.231644, 4.232429, 4.023436], [4.238492, 4.238423, 11.965381], [4.184407, 4.122922, 19.980961], [-0.001026, 5.641889, 5.887567], [2.7e-05, 5.64196, 13.852646], [2.820914, 2.820945, 5.927438], [2.821011, 2.820966, 13.867694], [2.821694, 2.890262, 21.937438], [-0.006151, 0.000147, -0.006899], [1.2e-05, 5.641973, 7.97692], [-0.001066, 5.625652, 15.960313], [2.821012, 2.820973, 7.97692], [2.821095, 2.837961, 15.967429], [-0.000165, 5.642265, 4.01172], [1.8e-05, 5.64196, 11.96538], [-0.111036, 5.51195, 19.984431], [2.81968, 2.821176, 4.03304], [2.821018, 2.82096, 11.96538], [2.717018, 2.963733, 19.928164], [2.819358, 5.64199, 2.130082], [2.82101, 5.641939, 10.046488], [2.808488, 5.721085, 18.056365], [-0.002003, 2.820909, 2.124729], [1.9e-05, 2.820953, 10.046462], [-0.010803, 2.773723, 18.012954], [2.820787, 3.5e-05, 5.932855], [2.821026, -2e-05, 13.884272], [-0.000691, 2.821041, 5.932149], [1.7e-05, 2.820966, 13.884298], [0.012173, 2.736775, 21.839101], [1.37698, 1.38706, 23.893259], [1.410703, 1.410253, 31.867908], [1.383111, 1.421859, 39.79857], [4.206498, 1.403122, 23.881931], [4.232649, 1.411536, 31.868257], [4.201602, 1.401799, 39.811916], [4.189691, 1.446401, 47.85385], [1.346159, 4.170111, 23.968712], [1.409417, 4.230316, 31.871273], [1.384692, 4.221644, 39.802398], [4.197347, 4.22755, 23.94145], [4.231363, 4.231599, 31.871622], [4.203207, 4.238612, 39.815424], [4.188981, 4.196584, 0.092632], [-0.009009, 0.024179, 25.897983], [0.000199, 0.002763, 33.856412], [0.009907, 0.003266, 41.777516], [2.837601, 2.791595, 25.910096], [2.820684, 2.818934, 33.856412], [2.79911, 2.81844, 41.787573], [1.430205, 1.395508, 27.903401], [1.410703, 1.410253, 35.844916], [1.427193, 1.407668, 43.776366], [4.253962, 1.408041, 27.907975], [4.232649, 1.411536, 35.844567], [4.24043, 1.419802, 43.752453], [1.4313, 4.236172, 27.881696], [1.409417, 4.230316, 35.841551], [1.429668, 4.236682, 43.771765], [4.257475, 4.220218, 27.883098], [4.231363, 4.231599, 35.841202], [4.242841, 4.219442, 43.747991], [5.651424, 5.554536, 21.926858], [5.644793, 5.629432, 29.883529], [5.641867, 5.639089, 37.829706], [5.640467, 5.636461, 45.704636], [2.845165, 2.824946, 29.880182], [2.821382, 2.822918, 37.829706], [2.85592, 2.822165, 45.767935], [0.076055, 5.605401, 23.920131], [3.3e-05, 5.641926, 31.869765], [0.126158, 5.641701, 39.817305], [2.899446, 2.811355, 23.89301], [2.821033, 2.820926, 31.869765], [2.954435, 2.820568, 39.794516], [2.816232, 2.821582, -0.061816], [-0.133651, 5.636518, 27.897431], [3.3e-05, 5.641926, 35.843059], [-0.143168, 5.642597, 43.779082], [2.671946, 2.813643, 27.88184], [2.821033, 2.820926, 35.843059], [2.670599, 2.821976, 43.736126], [2.803275, -0.007203, 25.899928], [2.821045, -2.5e-05, 33.856412], [2.815314, -0.000286, 41.783756], [-0.054173, 2.793916, 25.953091], [0.000333, 2.820467, 33.856412], [-0.011554, 2.81933, 41.785041], [2.824174, 5.689848, 21.843472], [2.786886, 5.638223, 29.889416], [2.821021, 5.641877, 37.829706], [2.778007, 5.641287, 45.760038], [5.561866, 2.820397, 29.910509], [5.641733, 2.821385, 37.829706], [5.555698, 2.820658, 45.767625]]}}, "run_times": ["r²SCAN relaxation of a strained layer in the DFT code, 4 runs (20 atoms): 32 to 77 s each on 16 vCPUs (AMD EPYC, Intel Xeon).", "r²SCAN bands and permittivity of a strained layer in the DFT code, 2 runs (20 atoms): 72 to 120 s each on 16 vCPUs (Intel Xeon).", "r²SCAN, HSE06, dielectric-dependent hybrid and spin–orbit levels of a strained layer in the DFT code, 2 runs (20 atoms): 127 to 144 s each on 16 vCPUs (Intel Xeon).", "r²SCAN relaxation of the superlattice (120 atoms): 496 s on 16 vCPUs (Intel Xeon)."]}